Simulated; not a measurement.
{"formula": "Sr2CeHgS5", "space_group": "Cmc2_1", "property": "orbital make-up of the electronic states", "method": {"name": "r²SCAN+rVV10, with Löwdin's projections of the states", "program": "our DFT code", "known_error": "In our tests on 61 crystals, our DFT code and VASP agreed within 0.05 eV on a centre and 1 point on a share nine times in ten, but another choice of orbitals often changes a share by 10 to 60% of itself, and typically moves a centre by 0.1 eV, or by 0.3 for an early metal's d and 0.7 for a metal's p."}, "notes": ["Our DFT code projects the states on free atoms' orbitals, made orthogonal by Löwdin's method, and our own script averages over energy, so counts and shares are approximate.", "A shell's centre is the mean energy of the middle 80% of its filled states, over all its element's atoms, and its marks are the means around their 10% and 90% points. Its count includes its share of the bonds, so a formally empty shell has one too.", "The shares of the highest filled and the lowest empty state are means over any states that are degenerate with them. Those within 0.3 eV can differ, since a flatter band nearby can outweigh that state.", "The rest of the states lies in shells that aren't named, such as most elements' outer s, or in no orbital, as between the atoms. Most metals' empty p shells aren't projected on, so their neighbours' counts and shares take in part of that weight.", "The empty d shell of Sr is projected on for the shares, and not for the counts.", "The d shells of Sr and Ce are wide enough to take in part of the neighbours' states, so their weight in the filled states can be too high.", "These states are calculated without spin–orbit coupling, which would split Ce 4f and Hg 5d.", "The remaining notes are on the crystal's structure and ground state.", "r²SCAN leaves the 4f electron of trivalent Ce at the Fermi level, which can make an insulator a metal. A partly filled 4f shell has several states in r²SCAN, and a calculation can end in one that is up to 0.1 eV per atom above the lowest.", "Without spin–orbit coupling, a narrow gap in r²SCAN+rVV10 of a compound of Sb, Te, Hg or Tl can be too wide as well as too narrow.", "With spin–orbit coupling a gap in r²SCAN+rVV10 is usually too narrow, so it needn't be nearer the real one than the gap without."], "caution": "The crystal's structure or ground state is in some doubt; see the notes after the results.", "structure": {"cell": {"a": 4.092, "b": 17.432, "c": 12.429}, "sites": [["Sr", "4a", 0, 0.1091, 0], ["Sr", "4a", 0, 0.1253, 0.3738], ["Ce", "4a", 0, 0.209, 0.6724], ["Hg", "4a", 0, 0.4634, 0.23], ["S", "4a", 0, 0.0564, 0.6166], ["S", "4a", 0, 0.2865, 0.0255], ["S", "4a", 0, 0.303, 0.3201], ["S", "4a", 0, 0.3612, 0.6815], ["S", "4a", 0, 0.4967, 0.9167]], "relaxed_in": "r²SCAN+rVV10", "starting_structure": "a calculated one from the Alexandria database"}, "values": {"filled_shells": {"Ce 5d": {"electrons_per_atom": 2.2, "centre_eV": null, "lower_mark_eV": null, "upper_mark_eV": -1.4}, "Ce 4f": {"electrons_per_atom": 1.0, "centre_eV": -1.2, "lower_mark_eV": -2.3, "upper_mark_eV": -0.6}, "Hg 5d": {"electrons_per_atom": 9.9, "centre_eV": -6.44, "lower_mark_eV": -6.9, "upper_mark_eV": -5.0}, "S 3p": {"electrons_per_atom": 4.9, "centre_eV": -1.94, "lower_mark_eV": -3.8, "upper_mark_eV": -0.8}}, "shares_within_0.3_eV_of_the_valence_band_top_percent": {"S 3p": 78, "Hg 5d": 8, "Ce 4f": 5, "Sr 4d": 4, "Ce 5d": 2, "the rest": 3}, "shares_within_0.3_eV_of_the_conduction_band_bottom_percent": {"Ce 4f": 97, "S 3p": 2, "Ce 5d": 1}, "shares_of_the_highest_filled_state_percent": {"S 3p": 77, "Hg 5d": 9, "Ce 4f": 8, "Sr 4d": 4, "Ce 5d": 1, "the rest": 1}, "shares_of_the_lowest_empty_state_percent": {"Ce 4f": 99, "S 3p": 1}}, "ground_state": {"method": "r²SCAN+rVV10", "program": "our DFT code", "energy_above_hull_meV_per_atom": 29, "magnetic_order": "none"}, "notes_on_the_results": {"notes": ["Part of Ce 5d lies far down, among the s bands, which pull its lower mark down to −11.9 eV, and can pull its centre too, which comes out at −3.84 eV, so neither is given as a value.", "Energies are from the valence-band top, and states are counted down to −12 eV, or −17 for Ce 5d, Hg 5d and S 3p. A shell may have gaps between its marks, so its centre is a mean and needn't be a level. Weight in a distant band can pull a mark far out, and the centre too.", "The remaining notes are on the crystal's structure and ground state.", "Its Ce comes out tetravalent, with no moment, which is doubtful in a compound without N, O, F or Cl: in our tests Ce was trivalent in all 30 such compounds that had a gap and a measured structure, though most of their formulas ask for that. So the real crystal, if it exists, may have moments on Ce, and then a narrower gap or none, whatever the method's usual error."]}, "run_times": {"this_property": ["Our DFT code, r²SCAN+rVV10 single point with density of states, 2 runs (18 atoms, 192 k-points, 980-point k-mesh for the density of states): 3.7 to 4.2 min each on 16 vCPUs (Intel Xeon).", "Of these, the runs added for the analysis of the shells (methods run: r²SCAN+rVV10) used 67 vCPU-minutes.", "Of these, the runs added for the analysis of the band edges (methods run: r²SCAN+rVV10) used 59 vCPU-minutes.", "A calculation may also rest on runs that weren't added for it."]}}